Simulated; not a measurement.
{"material": "amorphous SiO₂/largely crystalline HfO₂ with an oxide layer of 75% U and 25% Al", "family": "dipole layers between amorphous silica and largely crystalline hafnia", "design": {"dopant": "U", "codopant": "Al", "share": 25}, "added_cations_1e14_per_cm2": {"Al": 1.81, "U": 5.44}, "method": "Learned potentials made this structure. NEP89 quenched the two films, and PET-MAD relaxed them, and then, with every mass set to 25 u, melted the middle of the stack at 5000 K, held it at 3200 K for 4.5 ps, cooled it to 1400 K in 9 ps and then to 100 K, and relaxed it. r²SCAN at 500 eV (PAW, Γ point, dipole correction) then relaxed it for up to 12 steps, towards 0.12 eV/Å. Atoms tagged 0 stayed where the potentials put them, and those tagged 2 moved as one body. The undoped stacks' and crystalline oxides' values were calculated beforehand in the DFT code, with the same PAW files. A threshold shift is the vacuum step of a blank, which is the same stack with a layer of HfO₂, less this stack's.", "check_against_measurements": "This method missed its check: for six elements, differences between mean shifts were 0.32 V off, where 0.25 was allowed and predicting no change gives 0.44. That supports a large change's direction, and not its size. The other quantities are unchecked. Measured with Al alone, in other stacks: +40 mV for each 10¹⁴/cm² (Suarez-Segovia et al., IEEE Electron Device Letters), and +0.12 V for 0.56 nm of its oxide (Zheng et al., IEEE Transactions on Electron Devices, 2022). No measured shift was compared for U.", "limits": "There is no silicon channel, gate metal or fixed charge, and the layer was put at the interface by hand. The potentials have no explicit long-range electrostatics. PET-MAD's energies favour large dipoles more than r²SCAN's do, so it probably exaggerates differences between layers. The slab's free faces can set its gap. The melt's height is fixed by an assumed volume for each oxide, which the added thickness mostly repeats.", "note": "This is one small glass. Its step scatters from glass to glass by 0.6 to 1.2 V, depending on the layer, so only the mean of many is a prediction. A state's shares are as the DFT code divides it among the atoms, and another division would give other shares.", "zero_of_the_shifts": "The blank only adds HfO₂ to HfO₂, which should shift nothing, yet its vacuum step lies 0.26 ± 0.05 V from that of the stack with no layer, for an unknown cause. So the zero of these shifts is unsure by about that much, and those from the blank were mostly more negative than the measured ones. This layer's mean shift is negative from the blank and positive from the stack with no layer, so the calculation doesn't show which way it moves a threshold.", "threshold_shift_of_all_cells_V": {"mean": -0.113, "standard_error": 0.063, "cells": 118, "mean_from_the_stack_with_no_layer": 0.161}, "r2SCAN": {"vacuum_step_hafnia_less_silica_eV": -1.72, "slab_gap_eV": 1.402, "highest_filled_state_shares": {"Si": 0.0, "O": 0.91, "Hf": 0.02, "U": 0.06, "Al": 0.01}, "lowest_empty_state_shares": {"Si": 0.0, "O": 0.13, "Hf": 0.01, "U": 0.86, "Al": 0.0}, "threshold_shift_V": 0.348, "largest_force_left_eV_per_angstrom": 2.258, "dopants": {"Al": {"effective_coordination_number": 4.4, "oxygen_bond_angstrom": 1.824, "share_of_its_oxygens_on_Si": 0.11, "share_of_its_oxygens_on_Hf": 0.56}, "U": {"effective_coordination_number": 4.2, "oxygen_bond_angstrom": 1.993, "share_of_its_oxygens_on_Si": 0.27, "share_of_its_oxygens_on_Hf": 0.35}}, "Si_O_Si_bridges": 42, "oxygens_on_one_Si": 12, "O_O_bonds": 0}, "structure_from_the_learned_potentials": {"cell_angstrom": [10.5, 10.5, 30.0], "elements": "Si Si Si O Si O Si O O O O Si Si Si Si O O Si O Si Si O O Si O Si O O Si O O Si O Si O Si Si O Si Si Si O O O O O O O O Si O O O O Si O O O O O O O O O O O O O O O O O O Hf Hf O O O O O O O O O Hf O O O O O O O O Hf O O O Hf O Hf O O Hf O Hf Hf Hf O O O Hf O O Hf Hf O O Hf O O Hf Hf O O O Hf Hf O O Hf Hf O Hf O O O O Hf Hf O O Hf O O O U O U O O O O Al O O O O U U O O O O O O O O O Al O O U U", "tags": "10111100011101110101110110100110100001000111000001010100100100000101011121111211211122212221211122121122112222222211222211212111121121211212122111111111111111111111111111111", "positions_angstrom": [[2.979, 6.767, 11.511], [4.583, 10.281, 6.223], [5.637, 5.695, 11.174], [0.802, 0.837, 11.207], [3.048, 9.307, 13.229], [8.336, 4.198, 10.191], [7.96, 3.932, 8.609], [3.571, 0.845, 5.466], [2.392, 4.998, 7.728], [0.615, 5.609, 14.562], [5.802, 6.623, 9.828], [0.312, 6.159, 13.06], [2.43, 1.911, 5.982], [4.82, 5.578, 15.972], [4.819, 2.638, 10.707], [2.982, 0.494, 9.834], [4.439, 0.126, 7.826], [10.23, 5.547, 15.93], [9.932, 1.533, 7.482], [8.5, 5.477, 11.215], [9.971, 10.431, 10.852], [0.853, 8.385, 16.925], [4.771, 2.489, 9.004], [2.428, 1.052, 11.258], [5.315, 4.151, 10.866], [3.667, 1.329, 8.628], [3.04, 6.487, 9.905], [2.744, 3.464, 5.554], [8.448, 7.494, 6.78], [8.939, 10.144, 12.038], [2.93, 0.291, 12.593], [3.612, 7.319, 6.51], [1.669, 6.075, 12.184], [7.721, 10.218, 6.042], [0.664, 5.128, 5.862], [2.115, 6.365, 8.559], [6.062, 6.389, 8.249], [5.53, 0.948, 14.975], [2.249, 4.91, 6.103], [8.604, 1.15, 8.335], [9.87, 1.815, 5.878], [3.232, 2.498, 11.258], [10.444, 9.006, 10.154], [8.88, 6.843, 10.427], [9.361, 3.34, 5.54], [0.924, 1.578, 5.413], [7.606, 2.42, 8.15], [9.434, 7.773, 8.058], [8.337, 8.736, 5.74], [9.998, 7.574, 9.529], [4.711, 6.505, 7.389], [5.777, 1.549, 11.433], [7.852, 10.403, 7.654], [10.271, 7.685, 13.343], [9.651, 4.77, 6.284], [9.295, 4.494, 7.857], [0.672, 6.496, 9.266], [6.132, 10.405, 5.697], [3.072, 6.178, 5.454], [6.146, 9.221, 11.74], [4.128, 8.732, 5.924], [7.008, 7.414, 7.474], [8.808, 6.131, 5.95], [6.715, 4.896, 8.238], [2.352, 7.602, 7.52], [2.915, 8.324, 11.949], [8.712, 0.802, 5.298], [1.993, 7.031, 18.906], [2.51, 1.845, 7.61], [9.073, 0.824, 9.814], [7.07, 5.73, 11.94], [9.654, 5.266, 12.337], [8.706, 1.718, 24.628], [3.274, 6.966, 20.57], [8.461, 0.01, 20.58], [4.647, 3.469, 19.253], [7.276, 1.702, 20.918], [8.676, 3.468, 22.674], [5.25, 1.834, 17.32], [0.009, 2.846, 13.753], [1.022, 8.704, 24.702], [7.158, 6.919, 18.851], [3.39, 6.113, 16.394], [9.837, 8.748, 21.015], [4.831, 5.206, 23.158], [8.71, 8.71, 24.638], [8.674, 10.457, 22.682], [1.911, 3.491, 18.859], [5.951, 3.459, 22.862], [3.461, 1.71, 24.64], [8.679, 6.968, 22.672], [2.029, 1.731, 20.67], [0.706, 6.962, 22.872], [3.207, 3.518, 20.57], [4.664, 6.924, 19.092], [7.336, 5.215, 20.75], [3.462, 8.701, 24.628], [7.42, 6.959, 24.254], [1.872, 10.45, 18.937], [10.086, 5.214, 23.159], [8.055, 1.583, 16.302], [2.049, 8.709, 20.77], [7.415, 3.464, 24.254], [3.427, 6.939, 22.68], [8.452, 6.97, 20.506], [0.629, 8.677, 19.305], [10.086, 8.709, 23.171], [3.421, 10.463, 22.683], [3.422, 3.45, 22.674], [3.46, 5.197, 24.634], [10.087, 1.711, 23.166], [1.02, 1.712, 24.696], [1.017, 5.212, 24.692], [7.418, 10.461, 24.262], [3.282, 10.405, 20.538], [4.652, 4.191, 15.099], [0.699, 3.461, 22.876], [2.171, 10.457, 24.271], [6.271, 8.707, 24.686], [0.7, 10.459, 22.888], [5.916, 5.166, 19.251], [5.852, 8.571, 19.117], [6.265, 5.21, 24.683], [4.578, 8.693, 20.983], [8.707, 5.218, 24.625], [0.617, 5.25, 19.239], [5.873, 1.759, 19.404], [9.923, 3.53, 19.087], [7.296, 8.798, 20.552], [2.17, 6.953, 24.265], [7.327, 7.879, 15.813], [9.932, 6.988, 19.143], [4.83, 1.711, 23.164], [7.41, 0.388, 18.736], [6.268, 1.716, 24.687], [9.828, 1.675, 20.928], [10.312, 1.47, 17.284], [4.838, 8.705, 23.161], [8.471, 3.46, 20.547], [5.946, 10.46, 22.877], [7.518, 8.985, 14.272], [2.17, 3.457, 24.263], [5.952, 6.956, 22.863], [4.579, 5.244, 21.023], [7.301, 3.63, 14.786], [10.42, 8.864, 15.088], [6.09, 8.967, 17.056], [0.747, 1.749, 19.01], [4.372, 9.245, 14.146], [9.544, 4.101, 16.11], [4.532, 1.648, 21.028], [7.767, 1.415, 13.559], [8.742, 0.316, 17.519], [8.836, 9.33, 16.578], [2.05, 5.244, 20.704], [2.892, 0.758, 16.039], [9.137, 6.787, 15.809], [9.376, 2.305, 14.994], [4.343, 10.138, 16.174], [10.222, 0.262, 14.716], [9.801, 10.289, 18.996], [9.84, 5.219, 20.989], [5.728, 4.883, 17.197], [3.4, 8.668, 17.064], [5.844, 6.668, 15.35], [1.843, 8.984, 14.31], [7.138, 3.392, 18.98], [0.792, 5.736, 17.153], [2.234, 7.166, 17.116], [4.405, 6.233, 12.071], [4.739, 10.416, 19.085], [6.053, 2.855, 15.907], [6.864, 0.013, 12.719]]}, "structure_after_r2SCAN": {"cell_angstrom": [10.5, 10.5, 30.0], "elements": "Si Si Si O Si O Si O O O O Si Si Si Si O O Si O Si Si O O Si O Si O O Si O O Si O Si O Si Si O Si Si Si O O O O O O O O Si O O O O Si O O O O O O O O O O O O O O O O O O Hf Hf O O O O O O O O O Hf O O O O O O O O Hf O O O Hf O Hf O O Hf O Hf Hf Hf O O O Hf O O Hf Hf O O Hf O O Hf Hf O O O Hf Hf O O Hf Hf O Hf O O O O Hf Hf O O Hf O O O U O U O O O O Al O O O O U U O O O O O O O O O Al O O U U", "tags": "10111100011101110101110110100110100001000111000001010100100100000101011121111211211122212221211122121122112222222211222211212111121121211212122111111111111111111111111111111", "positions_angstrom": [[3.011, 6.885, 11.431], [4.583, 10.281, 6.223], [5.641, 5.805, 11.162], [0.79, 0.974, 11.058], [2.851, 9.465, 13.074], [8.305, 4.15, 10.192], [7.96, 3.932, 8.609], [3.571, 0.845, 5.466], [2.392, 4.998, 7.728], [0.605, 5.847, 14.371], [5.847, 6.709, 9.818], [0.294, 6.182, 12.833], [2.43, 1.911, 5.982], [4.756, 6.053, 15.485], [4.748, 2.797, 10.636], [3.014, 0.515, 9.848], [4.439, 0.126, 7.826], [10.141, 5.872, 15.667], [9.932, 1.533, 7.482], [8.488, 5.443, 11.175], [10.036, 10.441, 10.829], [0.724, 8.729, 16.489], [4.771, 2.489, 9.004], [2.402, 1.199, 11.178], [5.234, 4.301, 10.787], [3.667, 1.329, 8.628], [3.1, 6.534, 9.851], [2.744, 3.464, 5.554], [8.448, 7.494, 6.78], [9.266, 10.131, 12.229], [2.906, 0.465, 12.506], [3.612, 7.319, 6.51], [1.685, 6.169, 12.038], [7.721, 10.218, 6.042], [0.664, 5.128, 5.862], [2.115, 6.365, 8.559], [6.062, 6.389, 8.249], [5.627, 1.291, 14.433], [2.249, 4.91, 6.103], [8.604, 1.15, 8.335], [9.87, 1.815, 5.878], [3.167, 2.654, 11.158], [10.452, 9.013, 10.131], [8.892, 6.81, 10.405], [9.361, 3.34, 5.54], [0.924, 1.578, 5.413], [7.606, 2.42, 8.15], [9.434, 7.773, 8.058], [8.337, 8.736, 5.74], [10.004, 7.569, 9.516], [4.711, 6.505, 7.389], [5.741, 1.753, 11.385], [7.852, 10.403, 7.654], [10.047, 7.64, 12.939], [9.651, 4.77, 6.284], [9.295, 4.494, 7.857], [0.686, 6.496, 9.286], [6.132, 10.405, 5.697], [3.072, 6.178, 5.454], [6.083, 9.508, 12.075], [4.128, 8.732, 5.924], [7.008, 7.414, 7.474], [8.808, 6.131, 5.95], [6.715, 4.896, 8.238], [2.352, 7.602, 7.52], [2.914, 8.452, 11.81], [8.712, 0.802, 5.298], [1.899, 7.398, 18.446], [2.51, 1.845, 7.61], [8.953, 0.745, 9.868], [7.076, 5.748, 11.917], [9.692, 5.133, 12.231], [8.561, 2.212, 24.163], [3.126, 7.45, 20.109], [8.337, 0.462, 20.139], [4.527, 3.941, 18.766], [7.14, 2.199, 20.473], [8.53, 3.963, 22.208], [5.136, 2.275, 16.803], [0.494, 3.106, 13.92], [0.876, 9.198, 24.236], [7.073, 7.517, 18.167], [3.319, 6.628, 15.862], [9.66, 9.224, 20.524], [4.685, 5.7, 22.692], [8.564, 9.205, 24.172], [8.528, 10.952, 22.216], [1.798, 3.952, 18.483], [5.805, 3.954, 22.396], [3.315, 2.205, 24.175], [8.533, 7.463, 22.207], [1.886, 2.207, 20.298], [0.56, 7.457, 22.407], [3.109, 4.001, 20.131], [4.586, 7.381, 18.68], [7.206, 5.774, 20.182], [3.316, 9.196, 24.163], [7.274, 7.454, 23.789], [1.758, 11.076, 18.422], [9.941, 5.709, 22.694], [7.909, 1.928, 15.822], [1.903, 9.209, 20.124], [7.269, 3.958, 23.789], [3.281, 7.434, 22.215], [8.361, 7.509, 20.031], [0.503, 9.139, 18.562], [9.941, 9.204, 22.706], [3.275, 10.957, 22.218], [3.276, 3.945, 22.209], [3.314, 5.692, 24.169], [9.941, 2.206, 22.701], [0.874, 2.207, 24.231], [0.871, 5.706, 24.227], [7.272, 10.956, 23.797], [3.109, 10.901, 20.069], [4.648, 4.66, 14.595], [0.553, 3.956, 22.41], [2.025, 10.952, 23.806], [6.125, 9.202, 24.22], [0.554, 10.954, 22.423], [5.754, 5.616, 18.754], [5.667, 9.084, 18.721], [6.12, 5.705, 24.218], [4.418, 9.2, 20.521], [8.561, 5.713, 24.159], [0.526, 5.728, 18.87], [5.763, 2.246, 18.952], [9.806, 3.99, 18.676], [7.128, 9.254, 20.104], [2.024, 7.448, 23.799], [7.317, 8.123, 15.91], [9.819, 7.458, 18.673], [4.684, 2.206, 22.698], [7.289, 0.855, 18.322], [6.122, 2.211, 24.222], [9.69, 2.163, 20.479], [10.142, 1.981, 16.867], [4.692, 9.2, 22.696], [8.315, 3.967, 20.093], [5.8, 10.955, 22.412], [7.902, 9.181, 14.231], [2.025, 3.952, 23.797], [5.806, 7.45, 22.398], [4.454, 5.7, 20.555], [7.248, 3.962, 14.276], [9.931, 9.163, 14.345], [5.929, 9.508, 16.666], [0.585, 2.252, 18.659], [3.966, 9.318, 14.221], [9.351, 4.466, 15.776], [4.4, 2.153, 20.557], [8.047, 1.946, 12.925], [8.617, 0.752, 17.102], [8.722, 9.63, 16.483], [1.936, 5.725, 20.338], [2.82, 1.125, 15.566], [9.043, 7.074, 15.54], [9.471, 2.669, 14.727], [4.244, 10.584, 15.912], [10.011, 0.602, 14.55], [9.715, 10.825, 18.588], [9.683, 5.717, 20.541], [5.598, 5.312, 16.729], [3.275, 9.149, 16.923], [5.841, 7.153, 15.011], [1.381, 9.274, 13.803], [7.026, 3.859, 18.504], [0.702, 6.012, 16.851], [2.181, 7.664, 16.661], [4.421, 6.378, 12.053], [4.603, 10.931, 18.629], [6.001, 3.26, 15.394], [7.002, 0.487, 12.544]]}, "run_times": ["melt and quench of 2 cells with the learned potential PET-MAD, 64 runs (173 atoms): 2,999 to 6,741 s each on 4 vCPUs (AMD EPYC, Intel Xeon).", "r²SCAN relaxation, 126 runs (173 atoms): 633 to 6,068 s each on 16 vCPUs (AMD EPYC, Intel Xeon).", "HSE06 single point, 4 runs (173 atoms): 687 to 966 s each on 16 vCPUs (AMD EPYC, Intel Xeon)."]}